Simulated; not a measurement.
{"material": "amorphous Si₁₂Te₈₀Se₈", "nominal_atomic_percent": {"Se": 8.0, "Si": 12.0, "Te": 80.0}, "how_its_cells_were_made": "A learned potential (a NEP) cooled 6 melts of about 100 atoms (starting temperature 1200 K) at 0.7 K/ps, under 0.3 GPa, and another, PET-MAD, annealed them. VASP, in r²SCAN+rVV10 without spin, then relaxed each glass's atoms and volume at 0 K. The melts were cooled under a load, which was chosen to bring six trial glasses near their measured densities. So fast a quench leaves more disorder than a real glass has, and the composition may really crystallise or unmix.", "cell": "Number 3 of 6. One cell's values scatter about the glass's.", "atoms_in_the_cell": {"Se": 8, "Si": 12, "Te": 80}, "structure": {"method": "A learned potential's quench, last relaxed in r²SCAN+rVV10 by our DFT code.", "cubic_cell_side_angstrom": 15.297, "positions_angstrom": {"Se": [[9.13, 6.38, 15.29], [0.24, 3.26, 6.03], [2.3, 4.61, 8.52], [8.9, 9.15, 2.66], [12.15, 6.96, 2.33], [6.31, 7.98, 13.35], [9.01, 5.58, 3.87], [13.99, 13.64, 15.11]], "Si": [[9.43, 6.19, 6.05], [3.25, 0.05, 14.96], [0.52, 3.18, 8.3], [6.91, 6.27, 14.77], [11.13, 8.9, 3.05], [12.74, 14.26, 13.3], [0.35, 12.56, 13.96], [9.05, 8.64, 0.44], [1.94, 4.77, 6.24], [6.97, 9.45, 15.01], [11.3, 5.45, 3.83], [2.16, 1.08, 2.44]], "Te": [[6.51, 7.09, 10.05], [10.31, 2.9, 12.34], [8.85, 5.05, 11.46], [10.48, 6.51, 9.72], [12.19, 12.18, 11.97], [13.71, 3.88, 9.51], [7.12, 13.67, 2.33], [3.29, 8.36, 10.1], [8.39, 2.67, 15.18], [10.22, 0.02, 5.77], [14.59, 13.77, 3.6], [5.54, 6.48, 1.65], [2.78, 2.43, 0.36], [6.36, 4.02, 13.7], [7.84, 2.36, 4.15], [10.98, 15.26, 1.6], [12.11, 3.1, 3.61], [5.13, 10.83, 10.57], [3.07, 12.31, 9.05], [7.06, 15.01, 4.71], [6.97, 13.11, 10.64], [3.35, 7.89, 4.38], [4.92, 11.42, 5.23], [1.56, 10.95, 0.14], [12.29, 6.42, 13.09], [8.66, 8.57, 6.29], [7.58, 11.75, 14.32], [9.79, 12.84, 2.29], [10.99, 8.42, 11.71], [12.24, 14.24, 9.64], [4.73, 0.8, 11.16], [7.29, 9.57, 9.16], [1.1, 0.82, 9.05], [10.64, 12.07, 8.22], [9.29, 0.94, 10.49], [12.56, 10.59, 1.89], [1.37, 9.71, 8.58], [14.88, 7.64, 9.24], [0.24, 5.09, 2.68], [6.11, 5.62, 7.73], [6.91, 2.14, 10.01], [14.26, 10.21, 4.64], [2.37, 3.05, 11.87], [14.09, 11.31, 7.25], [11.96, 3.2, 6.96], [1.14, 13.65, 5.63], [1.01, 7.1, 12.77], [2.97, 14.05, 1.8], [2.87, 6.37, 14.84], [3.98, 5.3, 12.0], [7.94, 12.94, 8.12], [10.91, 10.01, 14.74], [14.77, 3.69, 0.45], [11.99, 6.1, 6.22], [13.68, 0.65, 11.72], [2.03, 11.16, 4.71], [1.31, 7.46, 1.64], [14.94, 1.06, 2.63], [4.99, 8.91, 6.43], [14.22, 7.7, 14.55], [11.99, 3.47, 0.8], [6.38, 2.83, 1.9], [11.31, 9.37, 5.52], [12.68, 0.31, 7.04], [2.0, 14.33, 12.97], [14.9, 11.23, 11.93], [3.89, 4.28, 4.68], [12.8, 9.49, 8.89], [15.1, 4.24, 12.18], [3.55, 1.56, 4.52], [10.47, 14.98, 14.21], [4.94, 12.63, 13.65], [2.36, 9.84, 12.92], [8.63, 4.37, 7.59], [3.81, 1.14, 8.43], [1.06, 7.08, 5.71], [10.42, 12.54, 5.36], [4.5, 13.72, 7.2], [5.69, 15.28, 14.14], [5.22, 9.3, 1.52]]}}, "density": {"method": "The volume that VASP's r²SCAN+rVV10 gave after the learned potential's quench.", "known_error": "It was about 4% under the measured density in 32 chalcogenide glasses and films.", "g_per_cm3": 5.19}, "thermal_conductivity": {"method": "Calculated by the harmonic theory of Allen and Feldman, in r²SCAN+rVV10 without spin, by our plane-wave PAW DFT code. That relaxed the cell's atoms again at its volume, to 0.003 eV/Å, and found its force constants by perturbation theory, at 300 eV and Γ. They were interpolated to 4×4×4 wavevectors. The long-ranged forces of the Born charges are left out in this cell, and the levels there are smeared by 0.05 eV. A mode's diffusivity sums its couplings to the others by the heat flux, and we gave that sum's delta function a Gaussian's standard deviation of 0.28 meV, which is four spacings of the lower half of the modes. The modes have Bose–Einstein statistics, and the structure is frozen at every temperature. Anharmonicity, the long free paths of sound waves, any electrons' heat and a film's interfaces are left out.", "known_error": "It usually reads low, and it failed its check on changes. For about 35 chalcogenide glasses and films at room temperature, it gave a median of about 0.75 of the measured value, and 0.6 to 1.15 for eight in ten. Most bulk selenides read about 0.7, as did Ge₂Sb₂Te₅, the best-measured film, while one laboratory's films and two Te-rich glasses mostly read high. It followed the changes among bulk Ge–Ga–Se glasses, but among like tellurides it did worse than assuming none. Other temperatures are unchecked, and many such glasses soften or crystallise below 600 K.", "cautions": ["Some of these results are doubtful; see the notes after them."], "at_300_k_w_per_m_k": 0.113, "along_x_y_and_z_at_300_k_w_per_m_k": [0.113, 0.115, 0.11], "by_temperature_w_per_m_k": {"100 K": 0.107, "150 K": 0.11, "200 K": 0.112, "250 K": 0.112, "300 K": 0.113, "400 K": 0.113, "500 K": 0.113, "600 K": 0.113}, "notes_on_the_results": {"cautions": ["In this cell, some interpolated modes away from Γ are imaginary, and are left out.", "Its response to a field was very uneven, or off by over 10% by the program's estimate, so it was run again without the field."]}}, "run_times": ["r²SCAN+rVV10 relaxation, perturbation theory with a field and Allen–Feldman sums in our DFT code (100 atoms): 3,056 s on 16 vCPUs (AMD EPYC).", "r²SCAN+rVV10 relaxation, perturbation theory and Allen–Feldman sums in our DFT code (100 atoms): 2,544 s on 16 vCPUs (AMD EPYC)."]}